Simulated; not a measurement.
{"formula": "Cu2CdSiTe4", "space_group": "I-42m", "property": "barrier to an ion's migration", "of": {"ion": "Cu", "charge": 1, "mechanism": "interstitial", "path": "the easiest"}, "method": {"name": "r²SCAN+rVV10 in a supercell, on paths from nudged elastic bands in the learned potential PET-MAD", "program": "The DFT code, with UPET 0.3.1 and ASE 3.30 for the paths", "known_error": "For insulators' own interstitials we have compared only four barriers with measurements, and plain r²SCAN was 0.2 to 0.4 eV too low for F in three fluorites, and 0.06 for Ag in AgBr."}, "notes": ["The barrier is the least energy, above the lowest form of one isolated interstitial, at which the hops that were found join into an endless path. The energy to make the interstitial, its binding to other defects, and zero-point motion are left out.", "The supercell has 64 atoms and repeats every 12.2 Å, with the crystal's lattice held. The interstitial is made by adding Cu⁺, against a uniform background charge, so no polaron goes with it.", "The potential's own figures, the hops' lengths and the size corrections come from structures that the learned potential PET-MAD relaxed and DFT didn't. The potential was trained on r²SCAN, and has no notion of charge.", "Each energy has its own size correction, for the strain between the defect and its periodic copies, which the potential finds in a cell of 320 atoms.", "DFT starts each form from the potential's structure, and can relax it into another, so two forms with one energy in DFT may have become the same.", "The search follows a limited number of forms and hops, and can miss a lower path.", "Fixed settings of the search for hops, unless a run says otherwise: BFGS relaxes the defect's forms to 0.015 eV/Å or for 150 steps, whichever comes first. Each hop is first relaxed halfway along, in up to 5 of the roomiest ways past the atoms in between. Only hops that may bear on a barrier, and a few more, get a band, by one of those ways. Another way gets one only if its middle lies below that band's top, so a lower way can be missed. A band starts with 5 to 9 images between its ends, and has springs of 1 eV/Å² and the improved tangent. FIRE moves it to 0.3 eV/Å or for 25 steps, and then, with its top image climbing and looser limits for the others, to 0.04 eV/Å or for 80 steps. A band that passes a resting place is split there. A top image that hasn't settled is then moved on its own, by BFGS. A hop is given up if its ends relax to other places, if over 0.12 eV/Å is left on its top image, or if an atom jumps over 2.2 Å between images. In a larger cell BFGS relaxes each form and saddle to 0.01 eV/Å or for 110 steps, with a saddle kept from moving along its unstable mode, or along its band if none is found. It counts as lost there if its fastest atom's distance to one of its 4 nearest neighbours changes by over 0.3 Å. Any band still running 120 minutes into the search is stopped, and so is any relaxation at 180 minutes.", "Fixed settings of the denser bands in PET-MAD: up to 12 hops that still have no saddle, and may decide the easiest path or the barrier that was asked for, get such bands from two starts, and keep the lower. Those have 7 to 35 images between their ends, whatever number the run has set, and springs of 5 eV/Å². FIRE moves them whole for up to 250 steps, and only then do their top images climb, by BFGS. They are given up 220 minutes into the search, and in this potential the search's other two limits on time are 180 minutes longer than usual.", "Fixed settings of DFT's correction of a hop: it takes up to 10 quasi-Newton steps, which start from the potential's force constants and move no atom over 0.2 Å. They end once the next is predicted to change the energy by under 0.02 eV, or 0.06 after the last that is allowed, and that change is added. A saddle whose first forces reach 0.15 eV/Å (rms) is also tested by a step off it, if any step is left.", "The values leave out spin–orbit coupling.", "The remaining notes are on the crystal's structure and ground state.", "r²SCAN+rVV10 puts Cu's and Ag's filled d levels too high, so such a compound's gap is typically 0.6 to 1.1 eV too narrow, and can close.", "With spin–orbit coupling a gap in r²SCAN+rVV10 is usually too narrow, so it needn't be nearer the real one than the gap without."], "structure": {"cell": {"a": 6.116, "c": 11.785}, "sites": [["Cu", "4d", 0, 0.5, 0.25], ["Cd", "2a", 0, 0, 0], ["Si", "2b", 0, 0, 0.5], ["Te", "8i", 0.2299, 0.2299, 0.3652]], "relaxed_in": "r²SCAN+rVV10", "starting_structure": "a calculated one from the Materials Project"}, "values": {"barrier_eV": 0.09, "path_crosses_the_crystal": "in the ab plane", "hops_calculated_in_DFT": [{"between": "form A and form B", "length_Å": 2.88, "saddle_above_the_lowest_form_eV": 0.09}], "energy_above_the_lowest_form_eV": {"form A": 0.0, "form B": 0.01}, "neighbours_of_the_moving_ion": {"at_the_limiting_saddle": "1 Si at 2.56 Å, 4 Te at 2.74 to 3.06 Å and 2 Cu at 2.48 to 2.77 Å", "nearest_other_atom_there": "Cd at 2.78 Å", "nearest_Si_there_had_they_not_moved": "2.50 Å"}, "size_correction_in_the_barrier_eV": 0.0, "by_the_learned_potential_alone": {"barrier_eV": 0.22, "energies_along_the_limiting_hop_without_size_correction_eV": [0.0, 0.04, 0.06, 0.11, 0.19, 0.22, 0.17], "limiting_hop_bows_by_Å": 0.4}}, "ground_state": {"method": "r²SCAN+rVV10", "program": "dft", "energy_above_hull_meV_per_atom": 8, "magnetic_order": "none"}, "notes_on_the_results": {"notes": ["As the potential relaxes it, without DFT, the interstitial can rest in several forms. Form A is at (0.00, 0.50, 0.00), with 4 Te at 2.73 Å, 2 Cd at 3.12 to 3.18 Å, 2 Si at 3.17 Å and 2 Cu at 2.74 Å. Form B, which is 0.16 eV higher, is at (0.31, 0.31, 0.16), with 1 Si at 2.57 Å, 3 Te at 2.67 Å and 2 Cu at 2.45 Å. Form C, which is 0.46 eV higher, is at (0.00, 0.00, 0.24), with 4 Te at 2.63 to 2.73 Å, 1 Cd at 2.90 Å, 1 Si at 3.22 Å and 4 Cu at 2.89 to 2.98 Å.", "For the lowest interstitial and the other form, DFT's energy is that of a structure which the potential relaxed and DFT didn't, since DFT's forces on it were already small.", "On the potential's interstitial and saddle, r²SCAN+rVV10 found forces of 0.04 eV/Å (rms). Relaxing the saddle in r²SCAN+rVV10 moved atoms by up to 0.14 Å. That took 1 step for the saddle.", "Of 12 candidate hops, the potential has a finished band for 9. The search dropped 2 of the 12 beforehand, for lying over about 5 eV halfway or for sliding to another resting place. With no correction for the cell's size, it has the limiting hop's top at 0.22 eV. The lowest hops that this calculation left to the potential are one from form B to form C, of 2.86 Å, with its top at 0.47 eV; one from form A to form B, in which 2 atoms move together, by 2.94 and 2.47 Å, at 0.49 eV; one from form B to form C, of 1.99 Å along ⟨221⟩, at 0.49 eV. Those with no finished band include one from form A to form C, of 4.14 Å along ⟨201⟩, whose roughly relaxed middle lies at 0.25 eV (though its saddle is probably over 0.47).", "Joining hops into one network in all three directions takes 0.36 eV, by a calculation that rests partly on structures which only the potential relaxed.", "In the supercell the potential has 0.22 eV for the saddle that limits its own easiest path, and on the same structures, with no atom moved, a second potential, PET-OMat, has 0.03 eV."]}, "run_times": {"this_property": ["The learned potential PET-MAD, relaxations and nudged elastic bands for an interstitial's hops, then single points of the smaller cell in PET-OMat (65 atoms, at least 9 paths, minima and saddles relaxed again with 321 atoms): 12 min on 16 vCPUs (AMD EPYC).", "The learned potential PET-MAD, finite-difference Hessian to precondition DFT's steps, 3 runs (65 atoms): 39 to 40 s each on 4 vCPUs, summing to 2.0 min.", "r²SCAN+rVV10 single point, 4 runs (65 atoms, 4 k-points, charged cell): 22 to 34 s each on 16 vCPUs, summing to 2.0 min.", "Together these used 3.8 vCPU-hours."]}}